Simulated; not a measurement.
{"formula": "Ca6Sn2NH", "space_group": "Fm-3m", "property": "refractive index and optical absorption", "method": {"name": "r²SCAN by independent particles, moved to HSE06's gap, without excitons, local fields, phonons or spin–orbit coupling", "program": "dft", "known_error": "In our tests on 54 crystals with direct gaps over 1.2 eV, it missed the refractive index measured below the gap by 3% on average, while Abbe numbers were about a quarter too high, and absorption near the edge was often only half the measured."}, "caution": "Some of these results are doubtful; see the notes after them.", "structure": {"cell": {"a": 9.816}, "sites": [["Ca", "24e", 0.2402, 0, 0], ["Sn", "8c", 0.25, 0.25, 0.25], ["N", "4a", 0, 0, 0], ["H", "4b", 0.5, 0.5, 0.5]], "relaxed_in": "r²SCAN", "starting_structure": "a calculated one from the Alexandria database"}, "values": {"refractive_index_at_long_wavelengths": 3.47, "electronic_permittivity": 12.0, "refractive_index_at_589_nm": 3.79, "abbe_number": null, "onset_of_direct_absorption_at_1_per_μm_eV": 0.99, "onset_above_band_gap_eV": 0.0, "onset_of_direct_absorption_at_10_per_μm_eV": 1.35, "direct_absorption_at_589_nm_per_μm": 30, "efficiency_of_an_ideal_solar_cell_0.5_μm_thick_by_direct_absorption_percent": 31.3}, "ground_state": {"method": "r²SCAN", "program": "dft", "energy_above_hull_meV_per_atom": 0, "magnetic_order": "none"}, "notes_on_the_results": {"notes": ["Every transition is moved up by 0.27 eV, which makes the least direct gap 0.99 eV, as in HSE06. That is also its band gap.", "The transition across r²SCAN's least direct gap, at Γ, is allowed: its Kane energy 2|p|²/m is 4.13 eV, as a mean over polarisations. Several states lie at each end, and the Kane energy is summed over those at one end.", "Up to 8 eV, the mean ε₂, smoothed by 0.1 eV, has peaks of 14 at 2.6 eV, 11 at 4.7 eV and 3.1 at 7.4 eV.", "Light of 589 nm lies above the direct gap, so the index there is the real part of a complex one, which we haven't tested and which can change fast with the wavelength. The index doesn't rise from 656 nm to 486, where it is 3.90 and 3.47, so it has no Abbe number.", "Sunlight (AM1.5G) offers 48.7 mA/cm² above the band gap of 0.99 eV, of which a film 500 nm thick on a mirror, with no reflection at its front, absorbs 48.5. With only the radiative loss of a perfect absorber with that gap, a film's efficiency would be 31.3%.", "Spin–orbit coupling, which is left out, narrows the least direct gap by 0.09 eV, and may move the onsets by as much.", "The onsets share the error of HSE06's gap. In our tests on 27 semiconductors to which it gave under 1 eV, HSE06 missed the measured gap by 0.2 eV on average.", "The remaining notes are on the crystal's structure and ground state.", "At its size, the gap in r²SCAN is typically 20 to 40% too narrow, by our tests, and can be under half the real one."]}, "run_times": {"this_property": ["HSE06 single point (10 atoms, 4×4×4 k-mesh): 7 s on 16 vCPUs (AMD EPYC).", "r²SCAN single point with independent-particle optics (10 atoms, 5×5×5 k-mesh, 122 bands, k·p interpolation between the k-points): 32 s on 4 vCPUs (Intel Xeon).", "r²SCAN single point with independent-particle optics (10 atoms, 5×5×5 k-mesh, 1 k-point for the optics, 46 empty bands): 12 s on 4 vCPUs (Intel Xeon).", "Together these used 4.8 vCPU-minutes."]}}